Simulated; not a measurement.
{"formula": "CuGa3P2Se2", "space_group": "P-4m2", "property": "core-level shift in X-ray photoemission", "of": {"line": "Se 3d", "reference": "2H-NbSe₂, in space group 194"}, "method": {"name": "r²SCAN without spin–orbit coupling, with a core electron taken out of one atom in a supercell of 64 atoms, and the valence electrons relaxed (ΔSCF). Our own script subtracts the reference crystal's result", "program": "VASP 6.6.1, with our DFT code and pydefect 0.10.1 for a charged supercell's images", "known_error": "In our tests on 31 lines of mostly covalent crystals with a gap and no oxygen or halogen, it missed the measured shifts by 0.3 eV on average, usually too high, and by about 0.9 in diamond, AlN and ZnS, while in ionic oxides most shifts were about 1 eV too high."}, "notes": ["The hole leaves the supercell charged. The screening part includes a correction of +0.20 eV for its periodic images, with the electrons' permittivity of 9.3 to 9.7 that our DFT code gives in r²SCAN.", "Counted from the valence band's top, as the known error's measurements of such crystals are too, a shift tells as much of that top as of the atom's charge. Counted from the Fermi level, as most spectra are, the line would lie higher by up to that top's real distance from the conduction band. The top is r²SCAN's, whose error differs between kinds of state, so a small shift between two crystals with unlike tops may be the functional's.", "A positive shift is a higher binding energy than the reference's. The initial-state part is from the level's depth in the ground state, and the screening part is positive where the hole is screened less well than in the reference. Satellites, vibrations and surfaces are left out.", "The level's depth is from the crystal's own cell, and the screening part from two runs of the supercell with the same settings, with the hole and without. There the hole's atom is a species of its own, and the others may have softer PAW files.", "The reference was calculated at its measured structure.", "The remaining notes are on the crystal's structure and ground state.", "r²SCAN puts Cu's and Ag's filled d levels too high, so such a compound's gap is typically 0.6 to 1.1 eV too narrow, and can close."], "values": {"binding_energy_from_the_valence_band_top_eV": 54.53, "binding_energy_shift_eV": 1.43, "initial_state_part_eV": 0.83, "screening_part_eV": 0.6, "counted_from": "the valence band's top", "reference_counted_from": "the Fermi level"}, "structure": {"cell": {"a": 3.884, "c": 11.143}, "sites": [["Cu", "1a", 0, 0, 0], ["Ga", "1d", 0, 0, 0.5], ["Ga", "2f", 0.5, 0.5, 0.2578], ["P", "2g", 0, 0.5, 0.3783], ["Se", "2g", 0, 0.5, 0.8745]], "relaxed_in": "r²SCAN", "starting_structure": "a calculated one, made by putting other elements into a structure from the Materials Project or the Crystallography Open Database and relaxing it with the learned potential PET-OMat"}, "ground_state": {"method": "r²SCAN", "program": "our DFT code", "energy_above_hull_meV_per_atom": 8, "magnetic_order": "none"}, "run_times": {"this_property": ["Our DFT code, r²SCAN DFPT permittivity and Born charges with their ground state (8 atoms, 196 k-points, further k-points of its own for the field's response): 40 s on 16 vCPUs (AMD EPYC).", "pydefect, image-charge correction: 2 s on 4 vCPUs (Intel Xeon).", "Its runs, timed or not, include those on its reference."]}}